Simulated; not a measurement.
{"step": "TiBr4* → TiBr3* + Br*", "face": "γ-TiAl(110)", "about": "Part of a network of reactions for the thermal atomic layer deposition of TiAl on itself. The slab was cut from the crystal at rev-vdW-DF2's lattice (a = 2.808, c = 4.064 Å), and is 8.4 Å thick, with its lowest 57% of atoms held and Al outermost. Its indices are those of the usual four-atom cell, whose a is √2 times that one. In rev-vdW-DF2 it had the lowest surface energy, by only 1 to 3%, of 8 endings of 5 low-index faces that aren't polar, each in its smallest cell, at chemical potentials midway between those of the film's equilibria with its two neighbouring solids. In rev-vdW-DF2's tests of this slab with Cl, CO and an adatom, a finer k-mesh than the energies' moved an energy of adsorption by up to 0.02 eV (1.3%), a wider cell (where the site was the same) by 0.02 eV (1.4%), and more held layers by 0.09 eV (6.0%), where the percentages are of those energies' mean size. The film is taken to be this form of the crystal, though it may grow in another, or be amorphous. The clean slab has no moment in rev-vdW-DF2, but r²SCAN+rVV10 has a magnetic state that is 5 meV an atom lower, which isn't used.", "method": "Plane-wave PAW DFT in our DFT code. rev-vdW-DF2 made the structures and vibrations, from starts that learned potentials proposed, and r²SCAN+rVV10, optB88-vdW and RPBE are single points on those structures. optB88-vdW is close kin to rev-vdW-DF2, so their agreement shows little, and RPBE has no dispersion, so it binds large fragments too weakly. A star marks what is adsorbed. Each fragment is alone in its cell on a clean face, where a film that grows is crowded and rough. Energies are electronic, with no zero-point energy unless they say so. The slab is Al48Ti36, with its lowest 48 atoms held, in a cell of 1.37 nm² by 25 Å, with a dipole correction. Its k-mesh is 2×2 shifted for structures and 3×3 for energies, which are extrapolated from a Gaussian smearing of 0.2 eV. Each energy had a search for lower electronic states. rev-vdW-DF2's also tested for a magnet, and the other methods have spin only where it found one. Wavenumbers are with the slab held still, so by the reduced mass the stretch of a bond to one of its atoms is too low, by up to about half where that atom is much the lighter. Reactants and products are each at their lowest found, and apart, from runs that aren't among those timed here. For a metal complex that any cycle doses, a whole silane, H2, O2, O3 and N2O, that is only among the forms in which it lands from the gas. Free molecules and solids were relaxed in rev-vdW-DF2 too, in cells and meshes of their own, and each method has one cutoff for them and the slab. Atoms count as bonded within 1.22 times the sum of their covalent radii plus 0.1 Å, and hollows of different stacking aren't told apart.", "search": "The learned potential PET-MAD began 18 scans and 40 guesses with the bonds half made, and refined the lowest, which it also tried at 24 other places. Another learned potential climbed from 32 copies of the lowest tops. DFT tried 2 of the lowest paths, and a lower one may exist. Moves between sites and conformers are taken to be faster than the step. One calculator jumped between all these structures, which is the likely cause of any warning on its trajectory's energy.", "known_errors": ["Against 15 barriers of small molecules on Ru, Rh, Ir and NiAl, derived from measurements (three are those of functionals that match molecular beams, one of them RPBE), the mean absolute error was 0.41 eV (46% of the mean size) in rev-vdW-DF2, 0.50 (55%) in r²SCAN+rVV10, 0.35 (39%) in optB88-vdW and 0.16 (18%) in RPBE. On average rev-vdW-DF2 put the 7 from the gas 0.56 eV (77%) too low, the 5 splittings on the surface 0.29 eV (31%) too low and the 3 recombinations 0.28 eV (22%) too high. In rev-vdW-DF2, 29 differences between them of over 0.2 eV (0.87 on average) were 58% off, and 86% had the right sign. So rev-vdW-DF2 missed our pass mark (0.2 eV and 25%, with differences under 50% off and 85% right in sign). RPBE met it. Trends between faces are barely tested. No measured case had a halogen, a precursor or a large ligand, or was on Mo or a silicide.", "In all 26 whole reactions that were checked against tabulated enthalpies (of metal halides, carbonyls and RuO₄), all four methods put the way from the gaseous precursor to the film too far uphill, by a mean 1.6 to 1.9 eV a molecule (47% to 57% of the mean size). Their spread doesn't show this error, and how it's shared among the steps is unknown.", "A random 162 steps were searched again on PET-MAD alone, about three times as hard and from another seed. In rev-vdW-DF2 its top was over 0.1 eV lower (about 14% of a typical barrier) in 24, and that much higher in 11. Only 10 of the lower ones were converged saddles that lead to the products, and those were at most 0.5 eV lower.", "As a test of the program alone, VASP made r²SCAN+rVV10 single points on the same structures for 1099 steps of smaller fragments without spin. Its barriers differed from our DFT code's by a mean 0.004 eV (0.6% of their mean size), and by at most 0.03."], "outcome": "The top is a saddle that was converged on DFT's forces, with a negative curvature along its mode. DFT relaxations from its two sides gave the structures before and after it. Those could stop at 0.05 eV/Å, so either may be a shelf and no true minimum.", "top_above_the_reactants_eV": {"rev-vdW-DF2": 0.38, "r²SCAN+rVV10": 0.44, "optB88-vdW": 0.37, "RPBE": 0.29, "range": "0.15 eV, 41% of their mean size (0.07 eV without RPBE)"}, "top_above_the_free_molecule_eV": {"rev-vdW-DF2": -2.01, "r²SCAN+rVV10": -2.12, "optB88-vdW": -2.05, "RPBE": -0.89, "range": "1.23 eV, 70% of their mean size (0.11 eV without RPBE)", "signs": "agree"}, "reaction_energy_eV": {"rev-vdW-DF2": 0.27, "r²SCAN+rVV10": 0.34, "optB88-vdW": 0.27, "RPBE": 0.1, "range": "0.24 eV, 98% of their mean size (0.07 eV without RPBE)", "signs": "agree"}, "rates": {"about": "By transition-state theory, at kT/h over the highest in free energy of the top and the two sides, with no tunnelling, diffusion or count of equivalent paths. Where two fragments meet, a constant is per site, and is to be multiplied by both coverages. The adsorbate's atoms vibrate harmonically on a rigid slab, with imaginary modes and those under 50 cm⁻¹ raised to that, which understates the entropy of what is loosely bound.", "°C": [200, 300, 400], "forward": {"rev-vdW-DF2_zero_point_change_to_the_top_eV": -0.01, "rev-vdW-DF2_prefactor_over_the_top_at_300_°C_per_s": "8.6e+12", "log10_rate_constant_per_s": {"rev-vdW-DF2": [9.0, 9.7, 10.2], "r²SCAN+rVV10": [8.4, 9.2, 9.8], "optB88-vdW": [9.1, 9.8, 10.3], "RPBE": [9.9, 10.5, 10.9], "range": [1.5, 1.3, 1.1], "range_without_RPBE": [0.7, 0.6, 0.5]}}, "backward": {"rev-vdW-DF2_zero_point_change_to_the_top_eV": 0.0, "rev-vdW-DF2_prefactor_over_the_top_at_300_°C_per_s": "1.2e+12", "log10_rate_constant_per_s": {"rev-vdW-DF2": [10.9, 11.1, 11.3], "r²SCAN+rVV10": [11.0, 11.2, 11.4], "optB88-vdW": [11.1, 11.3, 11.4], "RPBE": [10.1, 10.4, 10.7], "range": [1.0, 0.9, 0.7], "range_without_RPBE": [0.2, 0.2, 0.1]}}, "from_the_gas": {"about": "Of an ideal gas that is trapped at every collision, and then either leaves or takes this step, on 15 sites a nm².", "collisions_per_site_and_s_at_10_Pa": [4200.0, 3800.0, 3500.0], "log10_chance_per_collision": {"rev-vdW-DF2": [0.0, 0.0, 0.0], "r²SCAN+rVV10": [0.0, 0.0, 0.0], "optB88-vdW": [0.0, 0.0, 0.0], "RPBE": [0.0, 0.0, 0.0], "range": [0.0, 0.0, 0.0], "range_without_RPBE": [0.0, 0.0, 0.0]}}}, "in_rev-vdW-DF2": {"apart": {"TiBr4*": "Ti to 4 Al and 1 Ti; Br to 1 Al (×4)", "TiBr3*": "Ti to 4 Al and 1 Ti; Br to 1 Al (×3)", "Br*": "Br to 2 Al"}, "along_the_path": {"before": {"eV_against_the_top_on_the_structures_mesh": -0.38, "parting_Ti1–Br3_Å": 2.62, "bonded": "Ti to 4 Al and 1 Ti; Br to 1 Al (×4)"}, "top": {"eV_against_the_top_on_the_structures_mesh": 0.0, "parting_Ti1–Br3_Å": 4.35, "bonded": "Ti to 4 Al and 1 Ti; Br to 1 Al (×4)"}, "after": {"eV_against_the_top_on_the_structures_mesh": -0.04, "parting_Ti1–Br3_Å": 5.17, "bonded": "Ti to 4 Al and 1 Ti; Br to 1 Al (×4)"}}, "at_the_top": {"bonds_to_the_slab_Å": {"Ti1–Ti(s)": [2.69], "Ti1–Al(s)": [2.85, 2.9, 2.95, 3.04], "Br2–Al(s)": [2.57], "Br3–Al(s)": [2.39], "Br4–Al(s)": [2.64], "Br5–Al(s)": [2.6]}, "own_bonds_Å": {"Ti1–Br2": 2.55, "Ti1–Br4": 2.49, "Ti1–Br5": 2.53}, "bader_charge_e": -1.65, "bader_charges_e": {"Ti1": 1.12, "Br2": -0.68, "Br3": -0.77, "Br4": -0.65, "Br5": -0.68}, "work_function_eV": {"clean": 4.29, "with_it": 4.8}, "d_band_centre_of_the_bonded_atoms_when_clean_eV": 1.13, "largest_move_of_a_slab_atom_Å": 0.18, "wavenumbers_cm-1": "23i 27 34 42 55 65 81 93 104 111 127 159 219 232 278", "structure_Å": "Ti1 0.00 0.00 1.50; Br2 -1.52 1.75 2.56; Br3 2.34 -3.54 2.44; Br4 -1.25 -1.87 2.56; Br5 2.07 0.90 2.65; Ti(s) 0.05 -0.05 -1.19; Al(s) 2.20 -1.44 -0.03; Al(s) -2.04 -1.49 0.07; Al(s) 2.22 1.33 0.09; Al(s) -2.08 1.35 0.08; Al(s) 2.13 -4.28 0.18"}}, "doubts": ["Some of these results are doubtful; see the notes after them."], "notes_on_the_results": {"doubts": ["TiBr3* has a moment, but r²SCAN+rVV10 would make the whole slab a magnet. So that method ran without spin, and its energy includes rev-vdW-DF2's change with spin, of -0.00 eV.", "TiBr3* has a moment in RPBE that differs from rev-vdW-DF2's by over 2 μB, so that energy may include the slab's own magnetism."]}, "run_times": ["a search for a fragment's poses with the learned potential PET-MAD (89 atoms): 1,091 s on 16 vCPUs (AMD EPYC).", "a search for a step's saddles with the learned potential PET-MAD (89 atoms): 415 s on 16 vCPUs (AMD EPYC).", "rev-vdW-DF2 search for a saddle and its ends in our DFT code, with the learned potential PET-MAD choosing the steps, 2 runs (89 atoms): 778 to 1,495 s each on 16 vCPUs (Intel Xeon).", "rev-vdW-DF2 relaxation of a slab in our DFT code (84 atoms): 24 s on 16 vCPUs (AMD EPYC).", "rev-vdW-DF2 single point on a slab in our DFT code, with a search for lower electronic states, 3 runs (84 to 89 atoms): 22 to 462 s each on 16 vCPUs (AMD EPYC, Intel Xeon).", "r²SCAN+rVV10 single point on a slab in our DFT code, with a search for lower electronic states, 2 runs (84 to 89 atoms): 85 to 377 s each on 16 vCPUs (AMD EPYC, Intel Xeon).", "optB88-vdW single point on a slab in our DFT code, with a search for lower electronic states, 2 runs (84 to 89 atoms): 35 to 60 s each on 16 vCPUs (AMD EPYC, Intel Xeon).", "RPBE single point on a slab in our DFT code, with a search for lower electronic states, 2 runs (84 to 89 atoms): 26 to 29 s each on 16 vCPUs (AMD EPYC).", "searches for saddles and their ends with a learned potential, and not DFT (89 atoms): 31 s on one shared H100.", "rev-vdW-DF2 force constants of an adsorbate by finite differences in our DFT code (89 atoms): 388 s on 16 vCPUs (AMD EPYC)."]}